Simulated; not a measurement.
{"formula": "Y2NiAl2", "space_group": "Immm", "property": "relaxed structure and formation energy", "method": {"name": "r²SCAN", "program": "dft", "known_error": "On alloys and other crystals with few anions or none in our tests, it missed measured formation enthalpies by 0.05 eV per atom and volumes by 1.5% on average. Its competing phases and elements may have used any of our builds. Put on one zero, their energies agreed within 0.13 meV per atom in nine of ten, but about one magnetic run in fifty ended in another state."}, "notes": ["A learned potential took the relaxation's first steps, and DFT finished it. No distortion of lower symmetry was looked for, except any that an order of spins or orbitals brings, so the crystal may be unstable against one.", "The hull is built from a list of measured and predicted phases of these elements, in the same method. Most of those were relaxed by a learned potential and then loosely by DFT, which in a few left the potential's cell as it was.", "In our tests the cohesive energies of 22 transition metals missed by 0.4 eV per atom on average, and a compound carries its elements' errors in proportion.", "The states at the Fermi level are averaged over about 0.1 eV.", "The formation energy is relative to hcp Y (ferromagnetic in r²SCAN, unlike the real metal; the moments lower that metal by about 40 meV per Y atom), ferromagnetic fcc Ni and fcc Al.", "Our list of phases has no other structure of this formula, so none was compared."], "values": {"formation_energy_eV_per_atom": -0.451, "energy_above_hull_meV_per_atom": 103, "cohesive_energy_eV_per_atom": 4.47, "band_gap_eV": 0.0, "states_at_fermi_level_per_eV_per_atom": 0.81, "unenhanced_sommerfeld_coefficient_mJ_per_K2_per_mol_of_atoms": 1.92, "density_g_per_cm3": 4.62, "volume_Å3_per_atom": 20.89, "magnetic_order": "none", "dimensions_of_bonding": 3, "is_polar": false, "nearest_neighbours_Å": {"Ni–Al": 2.47, "Y–Al": 3.11}, "neighbours": {"Y": "6 Al at 3.11 Å, 4 Ni (2 at 3.24 and 2 at 3.52 Å) and 5 Y (4 at 3.53 and 1 at 3.70 Å)", "Ni": "4 Al at 2.47 Å and 8 Y (4 at 3.24 and 4 at 3.52 Å) [icosahedron]", "Al": "2 Ni at 2.47 Å, 2 Al at 2.60 and 2.72 Å and 6 Y at 3.11 Å"}, "lowest_mixture_of_other_formulas": [{"formula": "YNiAl2", "space_group": "Cmcm", "share_of_atoms": 0.61, "formation_energy_eV_per_atom": -0.681, "structure_is_from": "the Materials Project"}, {"formula": "Y8NiAl3", "space_group": "P6_3mc", "share_of_atoms": 0.343, "formation_energy_eV_per_atom": -0.332, "structure_is_by_analogy": true}, {"formula": "Y2Ni2Al", "space_group": "Immm", "share_of_atoms": 0.048, "formation_energy_eV_per_atom": -0.519, "structure_is_from": "the Materials Project"}], "energy_above_that_mixture_meV_per_atom": 103}, "structure": {"cell": {"a": 4.197, "b": 5.325, "c": 9.35}, "sites": [["Y", "4i", 0, 0, 0.3021], ["Ni", "2b", 0, 0.5, 0.5], ["Al", "4g", 0, 0.2445, 0]], "relaxed_in": "r²SCAN", "before_relaxation": {"source": "a calculated one from the Alexandria database", "space_group": "Immm", "cell": {"a": 4.195, "b": 5.385, "c": 9.353}, "sites": [["Y", "4i", 0, 0, 0.3011], ["Ni", "2b", 0, 0.5, 0.5], ["Al", "4g", 0, 0.2457, 0]]}}, "notes_on_the_results": {"notes": ["No lower state came from starting with parallel or opposed spins."]}, "run_times": {"relaxation_and_ground_state": ["The learned potential PET-OMat, first guess at the structure, which DFT may not use (5 atoms): 7 s on 4 vCPUs (Intel Xeon).", "r²SCAN single point, 10 runs: from 6 s (5 atoms, 320 k-points, light settings) to 20 s (10 atoms, 160 k-points, spin-polarised, light settings) on 4 vCPUs (AMD EPYC), summing to 1.8 min.", "r²SCAN single point, 3 runs (10 atoms, spin-polarised, light settings): from 9 s (240 k-points) to 15 s (216 k-points) on 16 vCPUs (AMD EPYC), summing to 35 s.", "r²SCAN relaxation (5 atoms, 432 k-points, 5 steps): 13 s on 4 vCPUs (AMD EPYC).", "r²SCAN single point with band energies (5 atoms, 480 k-points, bands at 331 k-points): 12 s on 4 vCPUs (AMD EPYC).", "Together these used 19 vCPU-minutes."]}}